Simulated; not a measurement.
{"formula": "CsPb2Br5", "space_group": "I4/mcm", "property": "the elastic constants, and the bulk, shear and Young's moduli", "method": {"name": "small strains, starting from the crystal as relaxed in rVV10", "program": "VASP 6.6.1", "run_in": "rVV10", "as_run": ["VASP strained the relaxed crystal, in rVV10."], "by_quantity": ["bulk modulus: rVV10, Hill's mean"], "in_general": "The cell is strained slightly along each independent direction, its atoms are relaxed, and the elastic constants are read from the stresses, in the ground state's own method and magnetic order. The moduli are Hill's means for a dense polycrystal at 0 K. They say how a perfect crystal gives at first, and nothing of when it yields or breaks. Our DFT code, VASP or ABINIT gives the forces and stresses, and our own scripts fit the constants to them. Outside our DFT code they also relax the atoms, and they correct VASP's stress for its cutoff."}, "notes": ["VASP strained the relaxed crystal, in rVV10."], "values": {"bulk_modulus_in_GPa": 20, "shear_modulus_in_GPa": 11, "Young's_modulus_in_GPa": 27}, "structure": {"cell": {"a": 8.573, "c": 14.849}, "sites": [["Cs", "4a", 0, 0, 0.25], ["Pb", "8h", 0.1641, 0.6641, 0], ["Br", "4c", 0, 0, 0], ["Br", "16l", 0.1509, 0.6509, 0.366]], "relaxed_in": "rVV10", "starting_structure": "a calculated one from the Materials Project"}, "notes_on_the_results": {"notes": ["Elastic constants in GPa (atoms relaxed under strains of about 1%, x along a and y in the plane of a and b): C₁₁ = 39.1, C₁₂ = 23.9, C₁₃ = 11.6, C₃₃ = 22.2, C₄₄ = 10.8, C₆₆ = 17.1.", "A polycrystal, by Hill's mean: bulk modulus 20.1 GPa, shear modulus 10.8 GPa, Young's modulus 27.4 GPa, Poisson's ratio 0.27."]}, "run_times": {"this_calculation": ["The learned potential PET-OMat, finite-difference Hessian to precondition DFT's relaxation, 5 runs (16 atoms): 13 to 18 s each on 4 vCPUs (Intel Xeon), summing to 82 s.", "VASP, rVV10 relaxation in a fixed cell for the elastic constants, 5 runs (16 atoms, 32 k-points): from 2.7 min (2 steps) to 8.4 min (4 steps) on 32 vCPUs, summing to 23 min.", "Together these used 12 vCPU-hours."]}}